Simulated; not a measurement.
{"formula": "VMnRuRh", "space_group": "F-43m", "property": "magnetic ground state among collinear orders", "method": {"name": "r²SCAN", "program": "dft", "known_error": "On metals of V to Ni other than oxides and halides in our tests, it told rightly whether a magnet has a net moment or is an antiferromagnet in 82 of 96, made strong magnets' net moments 14% too large on average, and gave moments to 13 of 22 that have no magnetic order. Its competing phases and elements may have used any of our builds. Put on one zero, their energies agreed within 0.13 meV per atom in nine of ten, but about one magnetic run in fifty ended in another state."}, "notes": ["The moments are spins alone, and a site's is that within a sphere whose radius is about 0.4 of its atom's shortest bond.", "The polarisation is averaged over about 0.1 eV.", "Moments that are too large can reverse the polarisation's sign, as they do in iron.", "In our tests r²SCAN made most magnetic metals' net moments too large, a few by over half. A weak moment can be several times too large, and even a large one may not be real."], "caution": "Some of these results are doubtful; see the notes after them.", "values": {"magnetic_order": "ferromagnetic", "kind_of_order_is_decided_in_this_method": true, "net_moment_μB_per_formula_unit": 4.9, "magnetisation_T": 1.05, "site_moments_μB": {"V": 0.35, "Mn": 3.81, "Ru": 0.24, "Rh": 0.43}, "spin_polarisation_at_fermi_level_percent": 0, "list_of_orders": [{"order": "parallel spins", "energy_meV_per_magnetic_atom": 0}, {"order": "spins opposed in 1/4 of the Mn–Mn pairs at 4.25 Å and half at 6.02 Å", "energy_meV_per_magnetic_atom": 18.7}, {"order": "spins opposed in half of the Mn–Mn pairs at 4.25 Å and all at 6.02 Å", "energy_meV_per_magnetic_atom": 42}, {"order": "spins opposed in 2/3 of the Mn–Mn pairs at 4.25 Å and 1/3 at 6.02 Å", "energy_meV_per_magnetic_atom": 54}]}, "structure": {"cell": {"a": 6.017}, "sites": [["V", "4a", 0, 0, 0], ["Mn", "4b", 0.5, 0.5, 0.5], ["Ru", "4c", 0.25, 0.25, 0.25], ["Rh", "4d", 0.75, 0.75, 0.75]], "relaxed_in": "r²SCAN", "starting_structure": "a calculated one from the Alexandria database"}, "ground_state": {"method": "r²SCAN", "program": "dft", "energy_above_hull_meV_per_atom": 40}, "notes_on_the_results": {"notes": ["By their coarse meshes of k-points, the list's energies can be several meV off.", "This is the lowest state found from six collinear starts. The list's distances and energies, per Mn, are from rougher runs with fewer k-points, on the structure relaxed from parallel spins. With the two compared states relaxed and with the full k-points, the best other state of short period (spins opposed in half of the pairs at 4.25 Å and all at 6.02 Å) lies 45 meV per Mn higher. An order that turns over less often, as with two layers up and two down, or unevenly, as with one spin in four, lies closer to parallel spins, at +18.8 meV per Mn with the full k-points, but isn't counted as the best other state. The list leaves out further states, from +57 up."]}}